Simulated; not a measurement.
{"formula": "Ca4AuInPb2", "space_group": "R-3m", "property": "Mössbauer parameters", "of": {"nucleus": "197Au"}, "method": {"name": "r²SCAN", "program": "dft", "known_error": "Those of linear gold(I) were 11 to 38% too small, and those of square-planar gold(III) up to 1.9 mm/s off, most of all where the measured one is near zero."}, "notes": ["Spin–orbit coupling is left out, which can move the gradients at and beside Au, In and Pb. In our tests it moved some heavy elements' by next to nothing, and Bi's in Bi₂Se₃ by over half.", "The line was fitted to shifts from −1.47 to +2.45 mm/s, so one outside that range may be further off."], "caution": "The crystal's structure or ground state is in some doubt; see the notes after the results.", "structure": {"cell": {"a": 5.409, "c": 26.416}, "sites": [["Ca", "6c", 0, 0, 0.1188], ["Ca", "6c", 0, 0, 0.3702], ["Au", "3a", 0, 0, 0], ["In", "3b", 0, 0, 0.5], ["Pb", "6c", 0, 0, 0.2458]], "relaxed_in": "r²SCAN", "starting_structure": "a calculated one from the Alexandria database"}, "values": {"sites": {"Au": {"isomer_shift_mm_per_s": null, "quadrupole_splitting_mm_per_s": 0.26, "Vzz_1e21_V_per_m2": 2.42, "asymmetry": 0, "Vzz_axis": "along c (towards a neighbouring Ca)"}}}, "ground_state": {"method": "r²SCAN", "program": "dft", "energy_above_hull_meV_per_atom": 22, "magnetic_order": "none"}, "notes_on_the_results": {"notes": ["The parameters are for atoms at rest. Velocities are for the γ ray of 77.3 keV. The splitting has the sign of eQVzz, for the ground level's tabulated quadrupole moment Q of +547 mb (Stone, IAEA, INDC(NDS)-0833, 2021).", "At Au the isomer shift comes out as +6.41 mm/s.", "By Löwdin's projections in the DFT code, Au's d orbitals hold 9.74 electrons, and dxy + dx²−y² − (dxz + dyz)/2 − dz² is 0.00, with z along the axis of Vzz. These counts move charge from anions to cations, so they compare only between sites with like neighbours, and to about 0.03 electron. A positive imbalance makes Vzz more positive, but uneven p orbitals, which aren't counted, often outweigh it.", "The isomer shift is against a source in Pt, from the density at the nucleus by a straight line that is fitted to the measured shifts of 12 sites. It misses those by nearly a fifth of their range, so the shift isn't given as a value.", "The remaining notes are on the crystal's structure and ground state.", "The ground state's bands, in r²SCAN, touch or overlap only slightly, and that functional can close a real gap."]}, "run_times": {"this_property": ["r²SCAN single point with electric field gradients (8 atoms, 2,048 k-points): 1.9 min on 4 vCPUs (Intel Xeon).", "r²SCAN single point with electric field gradients on a coarser k-mesh as a check (8 atoms, 864 k-points): 31 s on 4 vCPUs (Intel Xeon).", "r²SCAN single point (8 atoms, 500 k-points): 33 s on 4 vCPUs (Intel Xeon).", "Together these used 12 vCPU-minutes."]}}